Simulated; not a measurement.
{"property": "migration barrier of a dopant or an impurity", "host": "In2O3", "host_structure": "bixbyite", "guest": "Fe", "defect": "interstitial Fe", "charge": 3, "unpaired_electrons": 5, "choice_of_charge": "A rough first look in r²SCAN tried the charges +3, +2, +1 and 0, and set aside +1 and 0, for which it had no lowest form that held its carriers. This one was taken as the lowest of the rest over part of the gap. It needn't be the stable one at a given Fermi level.", "definition": "The highest point of the lowest path that was found on which the guest can travel without end in at least one direction, counted from the defect's lowest form (a form is a relaxed local minimum), at a fixed charge and spin. As for diffusion in equilibrium, the path needn't pass through that form, though a guest that starts there has to get out of it first. The guest may take a host atom's site while that atom stays beside it (within 3.3 Å for the lowest form, unless the path has a lower one, and about 4.7 Å on the way, or 0.3 Å more in the larger cell). It leaves out the energy to form the defect, and any trapping at others.", "method": "Plane-wave PAW DFT in our DFT code, on the host's r²SCAN lattice, with the supercell fixed and all atoms free. Forms were relaxed from many starts and joined by climbing-image elastic bands, in r²SCAN at 420 eV, in 80 sites with one mean-value k-point. The search then went on from its low forms and hops in 320 sites with one mean-value k-point. In all it took 104 relaxations and 40 bands in r²SCAN. r²SCAN's barrier is from single points on the deciding structures, at 520 eV with 2×2×2 k-points. HSE06's adds to each of those the change from r²SCAN to HSE06 in the 80-site cell, where both relaxed the forms and the bands. HSE06 had no search of its own. The number of unpaired electrons was held, and a path on which it changes could be lower. A charged cell has a uniform background, and no correction, which would nearly cancel in a barrier. There is no zero-point, thermal, spin–orbit or added dispersion term.", "known_errors": "Against measured barriers of interstitials, r²SCAN missed 13 in covalent semiconductors, mostly silicon, by 0.11 eV on average (at worst 0.75 too low); 5 of H, Li and He in TiO₂, SnO₂ and In₂O₃ by 0.42 eV on average (at worst 1.15 too low); and 10 loosely measured ones, most in nitrides, by 0.43 eV on average (at worst 1.15 too low). HSE06 did about as well. None was of a halogen or in HfO₂, ZrO₂ or Al₂O₃, and a measured barrier can include trapping or be along a harder direction. The search can miss a lower form or path. A second one, with other random starts and twice the effort, moved 3 of 97 barriers by over 0.1 eV. VASP, on the same structures, came within 0.02 eV of 18 r²SCAN barriers of closed-shell defects in hosts with a gap, on average, and 0.11 at worst.", "migration_barrier_eV": {"r2SCAN": 1.07, "HSE06": 1.11}, "r2SCAN_barrier_is_for_travel": "in all three dimensions", "directions": {"about": "These are r²SCAN's as relaxed, and those by extent count from form A. Directions and planes are in the conventional cell, and stand for their equivalents, which together may span more dimensions than one path does. All but the lowest had a lighter search, and so are upper bounds.", "r2SCAN_barriers_by_extent_of_travel_eV": {"in all three dimensions": 1.07}}, "path": {"about": "Structures and energies here are r²SCAN's as relaxed, before the final single points, and energies count from form A. A letter stands for all of a form's copies by symmetry, and a hop may be taken either way. Up to five of the lowest forms are listed, with those on the path. Other atoms than those named may lie well off their sites.", "forms": {"A": {"r2SCAN_energy_eV": 0.0, "is": "Fe between the sites. Nearest to the guest are 3 O at 1.97 Å and 3 O at 2.22 to 2.23 Å."}, "B": {"r2SCAN_energy_eV": 0.19, "is": "Fe between the sites. Nearest to the guest are 4 O at 1.83 to 1.92 Å."}, "C": {"r2SCAN_energy_eV": 0.48, "is": "Fe between the sites. Nearest to the guest are 6 O at 2.05 to 2.06 Å."}, "D": {"r2SCAN_energy_eV": 0.51, "is": "Fe 0.5 Å from a site of In, with a displaced In atom 2.8 Å from it. Nearest to the guest are 4 O at 1.87 to 2.02 Å."}}, "hops": [{"hop": 1, "between": ["B", "A"], "largest_moves": "Fe by 2.0 Å", "r2SCAN_energies_along_it_eV": [0.19, 0.48, 1.07, 0.61, 0.11, 0.0], "is_the_highest": true}], "a_sequence_of_hops_that_repeats": [1, 1], "at_the_highest_saddle": "Nearest to the guest are 3 O at 1.80 to 1.84 Å."}, "r2SCAN_as_relaxed_by_sites_in_the_supercell_eV": {"80": 0.95, "320": 1.07, "80, for the larger cell's form and saddle": 0.89}, "structures": {"about": "The cells are the host's r²SCAN ones. The atoms are those within 4.5 Å of the guest, in Å from it, as r²SCAN relaxed them. The saddle needn't lie beside the lowest form.", "space_group": "Ia-3 (206)", "conventional_cell_ang": [[10.157, 0.0, 0.0], [0.0, 10.157, 0.0], [0.0, 0.0, 10.157]], "supercell_ang": [[-10.157, 10.157, 10.157], [10.157, -10.157, 10.157], [10.157, 10.157, -10.157]], "lowest_form": ["Fe 0.00 0.00 0.00", "O 0.12 0.12 1.96", "O -1.96 0.12 -0.12", "O 0.12 -1.96 -0.12", "O 0.16 2.21 0.17", "O 2.21 -0.17 -0.16", "O -0.17 0.16 -2.22", "In -1.54 -1.55 1.54", "In 1.86 1.51 1.31", "In -1.31 1.85 -1.51", "In 1.51 -1.31 -1.86", "O -2.69 -0.21 2.61", "O -0.20 -2.61 2.68", "O -2.61 -2.69 0.20", "In 1.36 -1.20 3.38", "In -3.38 1.36 1.19", "In -1.20 -3.38 -1.36", "O 2.90 0.19 2.62", "O -2.62 2.90 -0.19", "O 2.95 2.57 -0.22", "O 0.19 -2.62 -2.90", "O 0.22 2.95 -2.57", "O 2.57 0.22 -2.95", "In -1.23 1.02 3.77", "In 1.02 -3.77 1.23", "In -3.77 -1.23 -1.03", "O -2.13 2.52 2.58", "O 2.52 -2.58 2.13", "O -2.58 -2.13 -2.52", "In -1.19 3.87 1.18", "In 3.87 -1.19 1.19", "In -1.19 -1.19 -3.87", "In 1.38 3.88 -1.04", "In 3.88 1.03 -1.39", "In 1.03 1.38 -3.89"], "highest_saddle": ["Fe 0.00 0.00 0.00", "O 1.49 -0.95 0.32", "O -1.00 1.45 0.47", "O -0.52 -0.78 -1.59", "In 0.73 0.84 2.44", "O 1.74 1.86 0.91", "In -2.40 0.67 -1.16", "In 0.51 -2.66 -0.76", "O 1.72 1.42 -1.78", "O -0.76 -0.74 2.67", "In 0.41 2.83 -0.74", "O -0.99 1.94 -2.25", "In 3.09 0.56 -0.37", "O -3.21 -0.40 0.45", "O -0.86 -3.11 0.85", "In 0.41 0.58 -3.29", "In -2.40 -1.98 1.81", "O 2.03 -0.52 3.23", "In 2.71 -2.09 1.84", "O -0.62 2.03 3.37", "In -1.81 3.18 1.90", "O -3.30 -0.87 -2.33", "O 1.92 -3.65 0.49", "O -1.01 -3.57 -1.95", "In -1.81 -2.05 -3.29", "O -0.56 4.24 0.44", "O 1.80 -3.18 -2.34", "O 4.17 -0.88 0.86"]}, "warnings_in_any_run_including_those_set_aside": {"cutoff_below_recommended": "The cutoff of 420 eV is below the recommended 500 eV.", "changed_orbitals": "An atom's p, d or f electrons moved to other orbitals or atoms between two SCF runs.", "changed_spin": "The magnetic moment of an atom or the cell changed by 0.3 Bohr magnetons between two SCF runs.", "neb_end_point": "The first end point is at least 0.046 eV higher than another geometry on the same side of the energy maximum, so the barrier from this end point is underestimated."}, "run_times": ["a first look at one charge, with several r²SCAN relaxations side by side, in our DFT code (81 atoms): 623 s on 16 vCPUs (AMD EPYC).", "a stretch of the search, which is many r²SCAN relaxations and elastic bands, in our DFT code, 2 runs (81 atoms): 2,108 to 5,629 s each on 16 vCPUs (AMD EPYC).", "r²SCAN single point, in our DFT code, 3 runs (81 atoms): 22 to 43 s each on 16 vCPUs (AMD EPYC).", "a stretch of the search, which is many r²SCAN relaxations and elastic bands, in our DFT code, 3 runs (321 atoms): 1,883 to 8,295 s each on 32 vCPUs (AMD EPYC, Intel Xeon).", "r²SCAN single point, at the higher cutoff and on the finer mesh, in our DFT code, 3 runs (321 atoms): 742 to 777 s each on 32 vCPUs (AMD EPYC).", "relaxations in r²SCAN and then in HSE06, in our DFT code, 2 runs (81 atoms): 176 to 184 s each on 16 vCPUs (AMD EPYC).", "elastic bands in r²SCAN and then in HSE06, with their ends' relaxations, in our DFT code (81 atoms): 627 s on 16 vCPUs (AMD EPYC).", "HSE06 single point, in our DFT code (81 atoms): 142 s on 16 vCPUs (AMD EPYC)."]}